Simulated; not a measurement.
{"formula": "MgZnS2", "space_group": "P-4m2", "property": "vacancy", "of": {"defect": "Mg vacancy", "charge": 0}, "method": {"name": "r²SCAN supercell, relaxed in a fixed cell", "program": "dft", "known_error": "In 25 pure metals the vacancy's energy was 0.3 eV from the measured one on average and up to 1.1 eV off, and five vacancies other than O's in compounds with a gap were 0.2 to 1.1 eV too low; no alloy or metallic compound was checked, and of magnetic compounds only two oxides, whose O vacancies were 0.3 and 0.9 eV too high."}, "notes": ["It is in a supercell of 64 atoms that repeats every 11.1 Å.", "In the compound the chemical potential of Mg is at most its element's, and wherever it is lower, the vacancy costs less by as much.", "Only the neutral defect was calculated, though in a crystal with a gap a charged one may cost less.", "The remaining notes are on the crystal's structure and ground state.", "The gap in r²SCAN is typically 20 to 30% too narrow, by our tests."], "caution": "Some of these results are doubtful; see the notes after them.", "values": {"formation_energy_with_its_atom_put_in_its_element_eV": 6.06, "element_as": "hcp Mg (space group P6_3/mmc)", "change_of_net_moment_muB": 0.0}, "structure": {"cell": {"a": 3.901, "c": 5.545}, "sites": [["Mg", "1a", 0, 0, 0], ["Zn", "1c", 0.5, 0.5, 0.5], ["S", "2g", 0, 0.5, 0.2626]], "relaxed_in": "r²SCAN", "starting_structure": "a calculated one from the Materials Project"}, "ground_state": {"method": "r²SCAN", "program": "dft", "energy_above_hull_meV_per_atom": 31, "magnetic_order": "none"}, "notes_on_the_results": {"notes": ["With no atom moved, it would take 6.65 eV in a run without spin, and perhaps far less with spin.", "Relaxing moves the nearest atoms: 4 S by 0.11 to 0.53 Å inwards. That counts only the distance from the site, and the whole move is up to 0.97 Å. The distances that shorten by 0.4 Å or more, to under 3.6 Å, are 1 S–S from 4.01 to 2.12 Å and 2 Zn–Zn from 3.90 to 3.48 Å.", "The crystal's gap in r²SCAN is 3.23 eV, and the vacancy leaves 4.0 electrons in it, about 0.5 eV above the valence band. Its empty levels lie down to about 0.3 eV under the conduction band, and further filled levels lie up to about 0.3 eV above the valence band.", "A learned potential (PET-OMat) gave DFT its first guess. It also pushed the atoms around this vacancy to look for other minima, and the lowest that it reached in that way led DFT to a higher form. Two further starting structures for DFT had a new bond between two of the vacancy's anions. One of those gave the lowest form. Also relaxed: the same site from its first guess, 0.24 eV higher (its largest move is S's 0.10 Å); the same site from a starting structure with bonded anions, 0.43 eV higher (its largest move is S's 0.89 Å, its shortest new contact is S–S at 2.14 Å and its highest filled level lies about 0.5 eV above the valence band); the same site from a pushed guess, 0.91 eV higher (its largest move is Mg's 2.14 Å and its shortest new contact is Mg–S at 2.67 Å)."]}, "run_times": {"this_property": ["The learned potential PET-OMat, relaxations of a supercell with a vacancy (63 atoms, 1 defect position): 24 s on 16 vCPUs (Intel Xeon).", "r²SCAN relaxation in a fixed cell, 5 runs (63 atoms, 4 k-points): from 36 s (5 steps) to 99 s (spin-polarised, 4 steps) on 4 vCPUs, summing to 5.0 min.", "r²SCAN relaxation in a fixed cell (63 atoms, 4 k-points, spin-polarised, 4 steps): 5 s on one H100 GPU.", "r²SCAN relaxation in a fixed cell (64 atoms, 4 k-points, 6 steps): 14 s on 16 vCPUs (Intel Xeon).", "r²SCAN single point, 16 runs: from 4 s (4 atoms, 64 k-points) to 2.9 min (63 atoms, 4 k-points, spin-polarised) on 4 vCPUs, summing to 18 min.", "r²SCAN single point (63 atoms, 3×3×3 k-mesh): 37 s on 16 vCPUs (Intel Xeon).", "Together these used 1.9 vCPU-hours and 5 s of an H100.", "Its runs, timed or not, include those on the perfect crystal, but not any shared ones behind its element's energy."]}}